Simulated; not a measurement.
{"series": "A metal's adatom takes a ligand from the terrace and desorbs (the metal and its face: Ru on RuAl(110); the element that it takes: Cl; the atoms of that element that it already has: 1; its other ligands, which are O atoms: 0)", "what_changes": "the atoms of that element on the cell's terrace", "about": "These values are gathered from the members' own records, and the series may have further members that aren't given here. A pair of members is compared in the methods that have both. The methods disagree on it if two put it in opposite orders, each by more than any stated margin, and it's otherwise too close to tell if one is within that margin. Signs are counted likewise. A percentage is null where the mean size is within the margin. Agreement between methods doesn't show that they're right.", "quantities": [{"quantity": "the barrier to the ligand's uptake, from the lowest earlier minimum, in eV"}, {"quantity": "the reaction energy of the ligand's uptake, to the lowest adsorbed product found, in eV", "methods_and_checks": ["Plane-wave PAW DFT on slabs in the DFT code, with no zero-point terms. A learned potential proposed the structures, r²SCAN+rVV10 converged them, and any other method is a single point on those. This sort of step hasn't been checked against measurements. In a related check of 14 measured bonds of H, O, Cl and I atoms to metals, r²SCAN+rVV10 overbound by a mean 12% (28% in the four with a halogen), where RPBE erred by 5%. RPBE has no dispersion term, so can put a state that dispersion binds, as it does a large adsorbed molecule, far too high. The methods' agreement is therefore also counted without it."], "agreement": {"margin": 0.03, "all methods but RPBE": {"on_each_pair's_order": {"agree": 2, "disagree": 1}}, "all methods": {"on_each_pair's_order": {"agree": 2, "disagree": 1}}, "rev-vdW-DF2 against r²SCAN+rVV10": {"on_each_pair's_order": {"agree": 2, "disagree": 1}, "mean_difference": 0.113, "mean_absolute_difference_as_percent_of_the_mean_size": 53.5}, "RPBE against r²SCAN+rVV10": {"on_each_pair's_order": {"agree": 2, "disagree": 0, "too_close_to_tell": 1}, "mean_difference": 0.117, "mean_absolute_difference_as_percent_of_the_mean_size": 49.3}}}, {"quantity": "the desorption energy of the lowest adsorbed product found, in eV", "methods_and_checks": ["Plane-wave PAW DFT on slabs in the DFT code, with no zero-point terms. A learned potential proposed the structures, r²SCAN+rVV10 converged them, and any other method is a single point on those. This sort of step hasn't been checked against measurements. In a related check of 14 measured bonds of H, O, Cl and I atoms to metals, r²SCAN+rVV10 overbound by a mean 12% (28% in the four with a halogen), where RPBE erred by 5%. RPBE has no dispersion term, so can put a state that dispersion binds, as it does a large adsorbed molecule, far too high. The methods' agreement is therefore also counted without it."], "agreement": {"margin": 0.03, "all methods but RPBE": {"on_each_pair's_order": {"agree": 2, "disagree": 0, "too_close_to_tell": 1}}, "all methods": {"on_each_pair's_order": {"agree": 2, "disagree": 0, "too_close_to_tell": 1}}, "rev-vdW-DF2 against r²SCAN+rVV10": {"on_each_pair's_order": {"agree": 2, "disagree": 0, "too_close_to_tell": 1}, "mean_difference": 0.167, "mean_absolute_difference_as_percent_of_the_mean_size": 3.7}, "RPBE against r²SCAN+rVV10": {"on_each_pair's_order": {"agree": 2, "disagree": 0, "too_close_to_tell": 1}, "mean_difference": -1.43, "mean_absolute_difference_as_percent_of_the_mean_size": 32.0}}}, {"quantity": "the reaction energy, to the product in the gas, in eV", "methods_and_checks": ["Plane-wave PAW DFT on slabs in the DFT code, with no zero-point terms. A learned potential proposed the structures, r²SCAN+rVV10 converged them, and any other method is a single point on those. This sort of step hasn't been checked against measurements. In a related check of 14 measured bonds of H, O, Cl and I atoms to metals, r²SCAN+rVV10 overbound by a mean 12% (28% in the four with a halogen), where RPBE erred by 5%. RPBE has no dispersion term, so can put a state that dispersion binds, as it does a large adsorbed molecule, far too high. The methods' agreement is therefore also counted without it."], "agreement": {"margin": 0.03, "all methods but RPBE": {"on_each_pair's_order": {"agree": 3, "disagree": 0}}, "all methods": {"on_each_pair's_order": {"agree": 3, "disagree": 0}}, "rev-vdW-DF2 against r²SCAN+rVV10": {"on_each_pair's_order": {"agree": 3, "disagree": 0}, "mean_difference": 0.28, "mean_absolute_difference_as_percent_of_the_mean_size": 6.0}, "RPBE against r²SCAN+rVV10": {"on_each_pair's_order": {"agree": 3, "disagree": 0}, "mean_difference": -1.32, "mean_absolute_difference_as_percent_of_the_mean_size": 28.4}}}]}